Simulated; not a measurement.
{"material": "amorphous In₅₈Ga₁₉W₁₂Zn₁₁ oxide", "family": "amorphous oxide semiconductors", "design": {"base": "In", "second": "Ga", "second_percent": 19, "third": "Zn", "third_percent": 11, "fourth": "W", "fourth_percent": 12}, "nominal_atomic_percent": {"Ga": 7.24, "In": 22.1, "O": 61.9, "W": 4.57, "Zn": 4.19}, "method": "One cell of this glass, which learned potentials quenched from the melt and DFT then relaxed. One cell's values scatter about the glass's. Springs kept the hot anions from pairing. So fast a quench leaves more disorder than a real glass has, and the composition may really crystallise or unmix. VASP then calculated the cells in r²SCAN+rVV10 at one k-point, without spin. A cell counts as relaxed if no force is over 0.15 eV/Å. A learned potential proposes how the ions follow a strain or a field, and directions in which it slides are pinned. That can leave one cell's modulus a fifth too high. The moduli are Voigt's averages, an upper bound. Neighbours are counted within 1.32 times the cation's usual distance to its three nearest anions, and their means are over the cations. The mean bond length averages each kind of bond's median. The formation energy is from the elements' crystals and molecules, whose runs had their own cutoff and k-meshes, with no correction. The electrons' responses are plain r²SCAN's. The spectrum is of independent electrons on a finer mesh, with the empty bands raised by HSE06's shift. Tauc's line is fitted where α is 30,000 to 200,000 per cm, and no gap is given where it ends well below the cells' lowest transitions. The index is at 633 nm, from ε∞ in a finite field, with that spectrum's dispersion.", "check_against_measurements": {"summary": "Against measurements on dense films and bulk glasses of oxides and oxynitrides, this method's mean error, and its root-mean-square error in a change, were: density 1% low and 5% (45 cases); Young's modulus 18% low and 21% (29 cases); index 1% high and 3% (34 cases); dielectric constant κ 3% low and 37% (76 cases); Tauc gap 13% low and 23% (31 cases, and 1 with no value). Over amorphous materials of all sorts, they were 1% high and 2% for 50 bond lengths, and 1% high and 13% for 53 coordination numbers. No formation energy or thermal conductivity was compared.", "properties": {"density": {"bar": "met", "least_change_taken_as_resolved": "12%"}, "Young's modulus": {"bar": "missed, with an error in a change of 21% (23% among films), against a bar of 11% and 64% for predicting no change", "least_change_taken_as_resolved": "26%"}, "refractive index": {"bar": "missed, with an error in a change of 4.1% among films, against a bar of 3.5% and 19% for predicting no change", "least_change_taken_as_resolved": "7%"}, "dielectric constant κ": {"bar": "missed, with an error in a change of 37% (45% among films), against a bar of 15% and 90% for predicting no change", "least_change_taken_as_resolved": "57%"}, "mean bond length": {"bar": "missed, with an error in a change of 2.7% among films, against a bar of 2% and 22% for predicting no change", "least_change_taken_as_resolved": "4%"}, "mean coordination number": {"bar": "missed, with an error in a change of 13% (15% among films), against a bar of 10% and 69% for predicting no change", "least_change_taken_as_resolved": "17%"}}}, "atoms_in_the_cell": {"Ga": 8, "In": 22, "O": 61, "W": 4, "Zn": 4}, "density_g_per_cm3": 6.548, "youngs_modulus_gpa": 101.209, "mean_coordination": 5.289, "mean_bond_length_angstrom": 2.069, "formation_energy_ev_per_atom": -1.891, "bulk_modulus_gpa": 89.671, "shear_modulus_gpa": 38.574, "failures": [], "structure_from_the_learned_potential": {"cubic_cell_side_angstrom": 10.894, "positions_angstrom": {"Ga": [[7.741, 4.544, 2.925], [9.33, 7.048, 10.757], [3.598, 3.737, 0.117], [7.16, 7.415, 1.641], [6.422, 4.664, 5.899], [2.702, 0.993, 9.018], [2.053, 5.407, 4.996], [6.135, 7.567, 7.629]], "In": [[5.803, 10.166, 10.705], [1.01, 5.495, 10.324], [7.729, 7.497, 5.015], [9.03, 3.014, 10.614], [10.865, 7.706, 2.694], [3.613, 8.492, 8.736], [4.546, 4.137, 3.44], [0.965, 1.643, 0.654], [8.767, 5.124, 7.797], [3.651, 5.14, 7.83], [0.715, 6.965, 7.646], [1.257, 9.1, 10.735], [9.728, 2.204, 3.793], [0.833, 10.655, 7.136], [5.908, 2.483, 8.696], [3.323, 2.238, 6.054], [0.482, 4.453, 2.163], [8.61, 1.89, 7.036], [0.501, 3.459, 7.269], [8.983, 9.421, 8.245], [5.571, 10.531, 7.147], [4.122, 7.514, 5.109]], "O": [[5.656, 0.543, 2.369], [9.618, 3.263, 8.504], [1.678, 1.729, 7.584], [7.066, 0.836, 7.876], [9.749, 0.995, 0.297], [5.851, 8.638, 1.23], [8.805, 8.293, 1.463], [2.32, 0.282, 2.26], [4.676, 6.743, 8.596], [7.946, 1.192, 4.409], [7.277, 6.364, 8.482], [7.154, 6.318, 3.085], [1.801, 7.488, 9.441], [10.665, 6.341, 1.062], [7.135, 3.523, 10.095], [10.071, 2.581, 5.789], [2.504, 6.63, 6.37], [5.503, 0.305, 5.111], [6.972, 9.2, 3.966], [0.575, 2.378, 2.598], [5.868, 6.583, 5.879], [3.572, 5.798, 4.0], [10.004, 8.806, 10.145], [2.298, 4.767, 0.907], [1.324, 0.158, 10.151], [1.91, 3.772, 5.73], [2.627, 10.178, 8.137], [4.666, 4.205, 9.567], [5.634, 9.243, 8.865], [1.743, 4.78, 8.517], [9.83, 0.323, 7.724], [5.555, 1.257, 10.49], [10.649, 5.416, 6.666], [4.634, 4.033, 6.399], [4.623, 3.168, 1.579], [10.788, 8.772, 7.201], [10.102, 6.163, 9.27], [0.013, 3.624, 0.205], [7.924, 10.056, 10.315], [4.291, 1.371, 7.795], [2.083, 7.857, 1.456], [9.516, 4.312, 3.41], [4.511, 6.381, 1.254], [7.652, 6.284, 0.258], [7.509, 8.717, 6.902], [8.128, 10.741, 2.113], [8.16, 5.525, 5.764], [9.652, 7.506, 4.322], [1.997, 0.288, 5.245], [3.714, 9.201, 0.029], [10.481, 0.168, 3.891], [4.101, 8.509, 3.263], [2.741, 2.202, 10.471], [7.172, 3.558, 7.233], [6.465, 3.922, 4.151], [1.353, 8.882, 3.906], [7.928, 3.097, 1.744], [3.713, 2.365, 4.055], [0.822, 5.822, 3.709], [0.011, 9.733, 1.551], [4.586, 8.766, 6.645]], "W": [[6.68, 0.056, 3.795], [3.922, 7.991, 1.545], [1.285, 10.628, 3.689], [9.149, 10.178, 0.794]], "Zn": [[6.36, 5.408, 9.908], [3.905, 1.39, 2.444], [6.35, 2.439, 0.882], [9.956, 5.619, 4.848]]}}, "structure_relaxed_by_dft": {"cubic_cell_side_angstrom": 10.865, "positions_angstrom": {"Ga": [[7.727, 4.523, 2.913], [9.291, 7.008, 10.734], [3.605, 3.72, 0.107], [7.137, 7.397, 1.681], [6.388, 4.649, 5.869], [2.697, 0.99, 8.974], [2.049, 5.409, 4.994], [6.137, 7.566, 7.642]], "In": [[5.762, 10.151, 10.689], [1.021, 5.474, 10.312], [7.716, 7.484, 5.029], [9.025, 2.989, 10.564], [0.003, 7.684, 2.698], [3.596, 8.462, 8.703], [4.542, 4.186, 3.353], [0.977, 1.621, 0.649], [8.735, 5.107, 7.785], [3.641, 5.135, 7.8], [0.699, 6.947, 7.637], [1.254, 9.073, 10.702], [9.651, 2.185, 3.746], [0.82, 10.633, 7.095], [5.898, 2.496, 8.672], [3.318, 2.23, 5.997], [0.495, 4.42, 2.174], [8.57, 1.88, 6.971], [0.493, 3.443, 7.241], [8.941, 9.419, 8.246], [5.532, 10.523, 7.121], [4.123, 7.518, 5.1]], "O": [[5.638, 0.539, 2.323], [9.59, 3.238, 8.469], [1.669, 1.723, 7.543], [7.04, 0.837, 7.841], [9.732, 0.977, 0.295], [5.824, 8.594, 1.208], [8.779, 8.273, 1.482], [2.316, 0.28, 2.188], [4.679, 6.717, 8.603], [7.893, 1.164, 4.451], [7.314, 6.409, 8.523], [7.112, 6.291, 3.119], [1.797, 7.454, 9.422], [10.637, 6.313, 1.069], [7.129, 3.526, 10.09], [10.035, 2.586, 5.739], [2.498, 6.638, 6.376], [5.425, 0.297, 5.068], [6.914, 9.149, 3.95], [0.586, 2.33, 2.615], [5.846, 6.565, 5.901], [3.576, 5.811, 4.01], [9.964, 8.779, 10.136], [2.31, 4.736, 0.939], [1.304, 0.151, 10.09], [1.908, 3.77, 5.719], [2.62, 10.14, 8.083], [4.663, 4.197, 9.523], [5.622, 9.225, 8.843], [1.746, 4.745, 8.508], [9.795, 0.336, 7.692], [5.542, 1.266, 10.441], [10.625, 5.404, 6.646], [4.62, 4.01, 6.387], [4.656, 3.161, 1.546], [10.744, 8.755, 7.212], [10.079, 6.126, 9.252], [0.028, 3.599, 0.217], [7.887, 10.038, 10.3], [4.278, 1.382, 7.762], [2.077, 7.789, 1.437], [9.51, 4.309, 3.395], [4.536, 6.313, 1.288], [7.628, 6.225, 0.319], [7.498, 8.716, 6.874], [8.1, 10.719, 2.143], [8.137, 5.512, 5.757], [9.63, 7.491, 4.308], [1.994, 0.349, 5.191], [3.693, 9.152, 0.032], [10.411, 0.15, 3.877], [4.095, 8.509, 3.244], [2.739, 2.189, 10.437], [7.149, 3.564, 7.224], [6.438, 3.892, 4.127], [1.37, 8.901, 3.892], [7.964, 3.028, 1.772], [3.698, 2.421, 4.0], [0.838, 5.827, 3.685], [0.025, 9.713, 1.551], [4.565, 8.757, 6.631]], "W": [[6.636, 0.042, 3.772], [3.916, 7.934, 1.544], [1.266, 10.648, 3.642], [9.117, 10.143, 0.81]], "Zn": [[6.326, 5.416, 9.904], [3.887, 1.403, 2.417], [6.374, 2.4, 0.891], [9.937, 5.599, 4.838]]}}, "run_times": ["melt and quench on the learned potential PET-MAD-S 1.6 (with VASP's single points, to correct its pressure), 6 runs (98 to 103 atoms): 3,498 to 7,582 s each on 16 vCPUs (AMD EPYC, Intel Xeon).", "r²SCAN+rVV10 relaxation in VASP, 6 runs (98 to 103 atoms): 3,629 to 8,234 s each on 16 vCPUs (AMD EPYC, Intel Xeon).", "r²SCAN response to a field in VASP, 3 runs (98 to 103 atoms): 2,752 to 4,375 s each on 16 vCPUs (AMD EPYC).", "r²SCAN+rVV10 force constants in VASP, 3 runs (98 to 103 atoms): 1,841 to 2,001 s each on 16 vCPUs (AMD EPYC, Intel Xeon).", "r²SCAN+rVV10 elastic constants in VASP, 5 runs (98 to 103 atoms): 2,563 to 3,589 s each on 16 vCPUs (AMD EPYC, Intel Xeon).", "HSE06 levels in VASP, 3 runs (98 to 103 atoms): 482 to 705 s each on 16 vCPUs (AMD EPYC, Intel Xeon).", "r²SCAN optical spectrum in VASP, 3 runs (98 to 103 atoms): 1,287 to 2,893 s each on 16 vCPUs (AMD EPYC)."]}